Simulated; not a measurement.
{"formula": "RbI", "space_group": "Fm-3m", "property": "the electronic and static permittivities, Born charges and optical vibrations at Γ", "method": {"name": "the dielectric response, starting from the crystal as relaxed in BLYP", "program": "our DFT code", "run_in": "BLYP", "as_run": ["Our DFT code calculated the response to a field and the vibrations at Γ by perturbation theory in BLYP, for the relaxed crystal."], "by_quantity": ["birefringence: BLYP, of the electrons alone, at long wavelengths; in size", "refractive index: BLYP, of the electrons alone, at long wavelengths"], "in_general": "Perturbation theory gives the electronic permittivity and, except in most magnets, the Born charges. Where it can't take the ground state's functional, another stands in. Harmonic vibrations give the ions' part. Against measurements, r²SCAN's electronic permittivity was typically 5% off (HSE06's 2%), at worst 31% high or 66% low, and the top frequency 3%. Across 120 crystals, r²SCAN's static permittivity was typically 4% off below 20, and 21% above. Our DFT code gives the electrons' response and force constants. A repeat uses VASP. Our own scripts take slopes where runs give only forces or Berry phases, impose symmetry and sum rules, find the modes, and apply Gonze and Lee's formulas."}, "notes": ["Our DFT code calculated the response to a field and the vibrations at Γ by perturbation theory in BLYP, for the relaxed crystal."], "values": {"electronic_permittivity": 2.59, "static_permittivity": 6.2, "refractive_index": 1.61, "birefringence": 0, "lowest_optical_vibration_at_Γ_in_cm⁻¹": 57, "highest_vibration_at_Γ_without_the_longitudinal_shift_in_cm⁻¹": 57, "highest_vibration_at_Γ_with_the_longitudinal_shift_in_cm⁻¹": 89}, "structure": {"cell": {"a": 7.66}, "sites": [["Rb", "4a", 0, 0, 0], ["I", "4b", 0.5, 0.5, 0.5]], "relaxed_in": "BLYP", "starting_structure": "a measured one from the Crystallography Open Database"}, "notes_on_the_results": {"notes": ["Electronic permittivity ε∞, with the ions held: 2.59. Well below the gap and above the vibrations, the mean gives a refractive index of 1.610.", "Born charges in e, as means over directions: Rb +1.18, I −1.18.", "Static permittivity, with the ions free and the cell held: 6.20. The ions' part comes from the vibration at 57 cm⁻¹, whose kinetic energy is 60% Rb and 40% I.", "Optical vibrations at Γ, without the longitudinal shift, in cm⁻¹: 57* (×3). Those marked * are infrared-active. With the field that a long polar wave brings, the highest frequency in any direction is 89 cm⁻¹."]}, "run_times": {"this_calculation": ["Our DFT code, BLYP DFPT Γ-point phonons, permittivity and Born charges with their ground state (2 atoms, 5×5×5 k-mesh, 6×6×6 k-mesh for the field's response in a reduced basis): 80 s on 4 vCPUs (Intel Xeon)."]}}